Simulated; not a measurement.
{"formula": "Gd2CuO4", "space_group": "I4/mmm", "property": "relaxed structure and ground state", "method": {"name": "r²SCANh", "program": "dft", "in_general": "The crystal is relaxed with density functional theory in a plane-wave PAW code, using r²SCANh, a hybrid of r²SCAN with a tenth of exact exchange, with spin. DFT starts from a learned potential's guess (PET-MAD or PET-OMat) where that lies near the starting structure, and from the starting structure too where the guess goes far. A few collinear magnetic orders are tried wherever a moment survives, and the relaxation keeps the starting symmetry unless such an order lowers it. All this is at 0 K, for perfectly ordered crystals, without zero-point energy, spin–orbit coupling, a Hubbard U or long-range dispersion forces. Here r²SCAN relaxes each crystal first and searches its magnetic orders. r²SCANh then relaxes it again on a coarser k-mesh, and its energy is corrected to the usual mesh by the change that r²SCAN shows between the two. That leaves an error of about 2 meV per atom in an insulator, and up to 20 in a metal. Where both functionals give a crystal no moments and a gap of over 0.15 eV, and r²SCAN shows that the coarser mesh displaces its structure, that is corrected in the same way."}, "structure": {"cell": {"a": 3.878, "c": 11.839}, "sites": [["Gd", "4e", 0, 0, 0.3501], ["Cu", "2a", 0, 0, 0], ["O", "4c", 0, 0.5, 0], ["O", "4d", 0, 0.5, 0.25]], "relaxed_in": "r²SCANh", "starting_structure": "a calculated one from the Materials Project", "before_relaxation": {"space_group": "I4/mmm", "cell": {"a": 3.881, "c": 11.863}, "sites": [["Gd", "4e", 0, 0, 0.3501], ["Cu", "2a", 0, 0, 0], ["O", "4c", 0, 0.5, 0], ["O", "4d", 0, 0.5, 0.25]]}}, "values": {"volume_Å3_per_atom": 12.72, "density_g_per_cm3": 8.24, "formation_energy_eV_per_atom": -2.891, "band_gap_eV": 1.75, "least_direct_gap_eV": 2.35, "magnetic_order": "antiferromagnetic", "net_spin_moment_μB_per_formula_unit": 0.0, "largest_atomic_spin_moment_μB": 6.87}, "notes_on_the_results": {"notes": ["Relaxed Gd₂CuO₄: space group I4/mmm, 7 atoms in the primitive cell, 12.72 Å³ per atom, 8.24 g/cm³", "Neighbours: Gd has 8 O (4 at 2.27 and 4 at 2.63 Å) [GdO₈ cube]. Cu has 4 O at 1.94 Å [CuO₄ square]. O1 has 2 Cu at 1.94 Å (180° apart) and 4 Gd at 2.63 Å. O2 has 4 Gd at 2.27 Å. The shortest Gd–Cu distance is 3.27 Å, Gd–Gd 3.55 Å and Cu–Cu 3.88 Å.", "Formation energy: −2.891 eV per atom, from ferromagnetic hcp Gd (space group P6_3/mmc), fcc Cu (space group Fm-3m) and O₂ molecules.", "Magnetism: antiferromagnetic, with no net moment. Cu spins are opposed in all of the Cu–Cu pairs at 3.88 Å and in none at 5.48 Å. Gd spins are parallel out to 3.55 Å, and opposed in half of the Gd–Gd pairs at 3.62 Å and in all at 3.88 Å. The pairs of Cu spins that O bridges at over 140° are Cu–O–Cu at 3.88 Å (180°), all opposed. The moments within atomic spheres, whose radii are about 0.4 of each atom's shortest bond and so grow with it, are Gd ±6.87, Cu ±0.61 μB. r²SCAN searched the magnetic orders from nine collinear starts. r²SCANh ran two states with opposed spins, and the lowest was then relaxed in it, as were parallel spins. In r²SCANh it lies 107 meV per Gd below them. Only one of the two has a gap, so they may differ in the state of their orbitals and not just in the coupling of their spins. Their moments differ in size, with 0.34 μB on an atom of Cu for parallel spins and 0.61 for opposed, so they may differ in their spin state too. So that difference isn't given as the energy between orders. In r²SCAN itself, the best order with opposed spins lies 27 meV per Gd below parallel spins.", "r²SCAN had relaxed the crystal to 12.75 Å³ per atom.", "Band gap (r²SCANh): 1.75 eV, indirect. The least direct gap is 2.35 eV. That is in the zone of the magnetic cell, which is twice as large as the crystal's primitive cell and folds its bands. On this structure r²SCAN's gap is 0.31 eV, and its least direct gap is 0.96 eV."]}, "run_times": {"this_calculation": ["r²SCAN single point, 16 runs (spin-polarised): from 19 s (7 atoms, 243 k-points, light settings) to 4.2 min (14 atoms, 200 k-points) on 4 vCPUs, summing to 17 min.", "r²SCAN single point, 4 runs (14 atoms, spin-polarised): from 16 s (144 k-points, light settings) to 37 s (504 k-points) on 16 vCPUs, summing to 1.8 min.", "r²SCAN relaxation, 2 runs (spin-polarised, 6 steps): 67 s (7 atoms, 400 k-points) and 2.8 min (14 atoms, 600 k-points) on 16 vCPUs.", "r²SCANh single point, 6 runs (spin-polarised): from 78 s (7 atoms, 128 k-points) to 4.6 min (14 atoms, 64 k-points) on 16 vCPUs (AMD EPYC), summing to 13 min.", "PBEsol+U single point, 6 runs (spin-polarised): from 3 s (7 atoms, 32 k-points) to 10 s (14 atoms, 3×3×3 k-mesh) on 4 vCPUs, summing to 41 s.", "PBEsol+U search for the lowest filling of the orbitals, 3 runs (spin-polarised, light settings): from 5 s (7 atoms, 32 k-points) to 93 s (14 atoms, 3×3×3 k-mesh) on 4 vCPUs (Intel Xeon), summing to 1.8 min.", "r²SCANh single point, with its SCF unconverged, 2 runs (7 atoms, 128 k-points, spin-polarised): 28 to 48 s each on 16 vCPUs (AMD EPYC).", "r²SCANh relaxation, 2 runs (14 atoms, 64 k-points, spin-polarised, 6 steps): 10 to 14 min each on 16 vCPUs (AMD EPYC).", "r²SCAN single point with band energies, 2 runs (14 atoms, 200 k-points, spin-polarised): 12 s (bands at 21 k-points) and 20 s (bands at 135 k-points) on 16 vCPUs (AMD EPYC).", "r²SCANh single point with band energies (14 atoms, 36 k-points, bands at 6 k-points, spin-polarised): 96 s on 16 vCPUs (AMD EPYC).", "Together these used 14 vCPU-hours."]}}